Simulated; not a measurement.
{"formula": "NbMnAs", "space_group": "Pnma", "property": "magnetic moments under pressure", "method": {"name": "r²SCAN, from cells of slightly less and more volume with the shape and atoms relaxed, at 0 K", "program": "dft", "known_error": "In our tests of r²SCAN on three strongly magnetic metals, the net moment's fall with pressure was within 12% of the measured one in two of them, but three times too small in YFe₂, and in 29 crystals whose d ln m/d ln V was 1 or more, another meta-GGA found no magnetic order in half, and typically differed by a factor of two in the rest."}, "notes": ["r²SCAN can give V, Cr or Mn moments that are too large, or that the real metal lacks, and may then make it far too soft. In one test, on ten metals in which a third or more of the atoms were of those elements and had at least 1 μB, three bulk moduli were 24 to 43% below the measured ones, and the rest within 18%.", "The remaining notes are on the crystal's structure and ground state.", "r²SCAN can give a metal moments that are too large, or that the real one lacks, and can choose the wrong order."], "values": {"log_moment_slope_with_log_volume": 1.45, "hydrostatic_bulk_modulus_GPa": 154}, "structure": {"cell": {"a": 6.418, "b": 3.609, "c": 7.787}, "sites": [["Nb", "4c", 0.0362, 0.25, 0.1629], ["Mn", "4c", 0.1409, 0.25, 0.562], ["As", "4c", 0.2648, 0.25, 0.8649]], "relaxed_in": "r²SCAN", "starting_structure": "a calculated one from the Alexandria database"}, "ground_state": {"method": "r²SCAN", "program": "dft", "energy_above_hull_meV_per_atom": 2, "magnetic_order": "antiferromagnetic"}, "notes_on_the_results": {"notes": ["With 2% less and more volume (steps of 0.02 in ln V), and the shape and atoms relaxed, in the same magnetic order, the pressure changes by +3.23 and −2.94 GPa, which is a bulk modulus of 154 GPa. Each 1% of volume changes a by 0.30%, b by 0.24% and c by 0.46%.", "The integral of the spin density's size, which is 1.17 μB per atom, changes by −2.93% when squeezed and by +2.86% when stretched, so d ln m/d ln V is 1.45."]}, "run_times": {"this_property": ["r²SCAN relaxation in a fixed cell, 6 runs (12 atoms, 480 k-points, spin-polarised): from 20 s (1 step) to 2.4 min (4 steps) on 16 vCPUs, summing to 5.8 min."]}}